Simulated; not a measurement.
{"formula": "Sr2Zn3Ga", "space_group": "Cm", "property": "plasma frequency and Fermi velocity", "method": {"name": "r²SCAN", "program": "The DFT code and BoltzTraP2 26.3.1", "known_error": "In our tests on 28 metals, its plasma frequencies missed the measured ones by 13% in the median and were mostly too high, most of all in the magnets Fe and FeSn, at 1.7 and 2.6 times the measured."}, "notes": ["BoltzTraP2 interpolated the bands from 390 irreducible k-points. The sums over the Fermi surface are at 300 K, without spin–orbit coupling. The plasma frequency is Drude's, unscreened. All electrons are taken to have one mean free path λ, which isn't calculated. Correlations that make electrons heavier are left out."], "structure": {"cell": {"a": 11.004, "b": 4.623, "c": 7.78, "beta": 134.29}, "sites": [["Sr", "2a", 0, 0, 0], ["Sr", "2a", 0.0883, 0, 0.5959], ["Zn", "2a", 0.3736, 0, 0.56], ["Zn", "2a", 0.7028, 0, 0.4072], ["Zn", "2a", 0.7144, 0, 0.0203], ["Ga", "2a", 0.3801, 0, 0.1949]], "relaxed_in": "r²SCAN", "starting_structure": "a calculated one from the Alexandria database"}, "values": {"plasma_frequency_eV": 3.51, "rms_fermi_velocity_1e5_m_per_s": 5.03, "resistivity_times_mean_free_path_1e-16_ohm_m2": 23.1, "lowest_plasma_frequency_eV": 2.79, "highest_plasma_frequency_eV": 4.03, "resistivity_times_mean_free_path_along_best_axis_1e-16_ohm_m2": 17.6, "resistivity_times_mean_free_path_along_worst_axis_1e-16_ohm_m2": 30.2}, "ground_state": {"method": "r²SCAN", "program": "dft", "energy_above_hull_meV_per_atom": 0, "magnetic_order": "none"}, "notes_on_the_results": {"notes": ["The plasma frequency is 4.03 eV along b, 3.59 at 2° from the normal to the bc plane and 2.79 at 2° from c, with a root mean square of 3.51. On their own k-mesh, these sums have 0.44 states per eV and atom at the Fermi level.", "The resistivity times λ is 17.6 × 10⁻¹⁶ Ω m² along b, 24.9 at 14° from the normal to the bc plane and 30.2 at 14° from c, with a harmonic mean of 23.1."]}, "run_times": {"this_property": ["r²SCAN single point with band energies (6 atoms, 320 k-points, bands at 143 k-points): 32 s on 4 vCPUs (AMD EPYC).", "r²SCAN single point with band energies, 2 runs (6 atoms, 320 k-points): 17 s (bands at 390 k-points) and 18 s (bands at 320 k-points) on 16 vCPUs (AMD EPYC).", "BoltzTraP2, band interpolation and Boltzmann transport, 2 runs (6 atoms, 4 bands): 6 s (390 irreducible k-points) and 7 s (143 irreducible k-points) on 4 vCPUs (AMD EPYC).", "Together these used 12 vCPU-minutes."]}}